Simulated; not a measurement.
{"formula": "CaAu", "space_group": "Cmcm", "property": "electron–phonon coupling and superconductivity", "method": {"name": "Harmonic phonons and their coupling to the electrons by linear response in r²SCAN, without spin–orbit coupling, and then the isotropic Eliashberg equations, with an assumed μ* of 0.13, the conventional value (arXiv:cond-mat/9604124), which we take at the phonons' root mean square energy", "program": "dft", "known_error": "In our tests on 39 superconductors it gave 0.3 to 5.5 times the measured transition temperature, and typically 1.3 times, on 20 its λ was typically 1.5 times the value inferred from experiment, and a few metals that hardly superconduct, or don't, got transitions of up to 12 K."}, "notes": ["The mesh of phonons stands for a supercell 11 Å wide. The electrons' smearing of 0.4 eV, with which the phonons were calculated, can hide a weak charge-density wave. For the sums over the Fermi surface, the phonons and their coupling were interpolated onto a much denser mesh.", "A transition temperature of zero means that none was found down to 0.1 K."], "caution": "Some of these results are doubtful; see the notes after them.", "structure": {"cell": {"a": 3.99, "b": 11.037, "c": 4.58}, "sites": [["Ca", "4c", 0, 0.14, 0.25], ["Au", "4c", 0, 0.4197, 0.25]], "relaxed_in": "r²SCAN", "starting_structure": "a calculated one from the Materials Project"}, "values": {"electron_phonon_coupling_lambda": 0.35, "lambda_by_the_element_that_moves": {"Ca": 0.12, "Au": 0.23}, "three_lowest_branches_share_of_lambda_percent": 43, "most_strongly_coupled_share_of_the_zone_that_gives_half_of_lambda_percent": 38, "superconducting_temperature_K": 0.0, "superconducting_temperature_at_other_mu_star_K": {"0.10": 0.14, "0.16": 0}, "superconducting_temperature_anisotropic_K": 0.0, "sommerfeld_coefficient_with_phonon_enhancement_mJ_per_K2_per_mol_of_formula_units": 4.3, "states_of_both_spins_at_fermi_level_per_eV_per_atom": 0.68, "plasma_energy_eV": 4.9, "root_mean_square_fermi_speed_1e6_m_per_s": 0.58, "coupling_weighted_logarithmic_mean_phonon_energy_meV": 9.1, "coupling_weighted_root_mean_square_phonon_energy_meV": 13, "lambda_times_mean_square_phonon_energy_meV2": 58, "phonon_energy_below_which_half_of_lambda_lies_meV": 7.8, "highest_phonon_energy_meV": 24}, "ground_state": {"method": "r²SCAN", "program": "dft", "energy_above_hull_meV_per_atom": 0, "magnetic_order": "none"}, "notes_on_the_results": {"notes": ["The density of states is averaged over much less than 0.1 eV, and a mean over that range differs from it.", "With an eighth of the points on the mesh for the Fermi surface, λ comes out 12% lower. That is usually mostly the coarser mesh's own error, and no error bar. The full mesh's density of states is within 3% of the converged one. The phonons' own mesh wasn't refined. The phonons were calculated directly at none of the wavevectors that would double the primitive cell, so an instability there could be missed.", "The Fermi level lies on a narrow peak, where the density of states is 28% above its mean over about 0.2 eV either way. The smeared phonons don't feel that peak, and scattering would wash it out, so λ may be too high. Spin–orbit coupling is left out, which may matter with Au."]}, "run_times": {"this_property": ["r²SCAN single point (4 atoms, 100 k-points): 6 s on 4 vCPUs (AMD EPYC).", "r²SCAN relaxation (4 atoms, 420 k-points, 5 steps): 17 s on 4 vCPUs (AMD EPYC).", "r²SCAN relaxation (4 atoms, 2,112 k-points, 5 steps): 18 s on 16 vCPUs (AMD EPYC).", "r²SCAN DFPT electron–phonon coupling with its ground state, Boltzmann resistivity and Eliashberg equations (4 atoms, 405 k-points, 15-point q-mesh, 7,680-point fine k- and q-mesh): 22 min on 60 vCPUs (Intel Xeon).", "Together these used 22 vCPU-hours."]}}